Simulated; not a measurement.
{"material": "amorphous SiO₂/largely crystalline HfO₂ with an oxide layer of 75% Ga and 25% W", "family": "dipole layers between amorphous silica and largely crystalline hafnia", "design": {"dopant": "W", "codopant": "Ga", "share": 75}, "added_cations_1e14_per_cm2": {"Ga": 5.44, "W": 1.81}, "method": "Learned potentials made this structure. NEP89 quenched the two films, and PET-MAD relaxed them, and then, with every mass set to 25 u, melted the middle of the stack at 5000 K, held it at 3200 K for 4.5 ps, cooled it to 1400 K in 9 ps and then to 100 K, and relaxed it. r²SCAN at 500 eV (PAW, Γ point, dipole correction) then relaxed it for up to 12 steps, towards 0.12 eV/Å. Atoms tagged 0 stayed where the potentials put them, and those tagged 2 moved as one body. The undoped stacks' and crystalline oxides' values were calculated beforehand in the DFT code, with the same PAW files. A threshold shift is the vacuum step of a blank, which is the same stack with a layer of HfO₂, less this stack's.", "check_against_measurements": "This method missed its check: for six elements, differences between mean shifts were 0.32 V off, where 0.25 was allowed and predicting no change gives 0.44. That supports a large change's direction, and not its size. The other quantities are unchecked. No measured shift was compared for Ga. No measured shift was compared for W.", "limits": "There is no silicon channel, gate metal or fixed charge, and the layer was put at the interface by hand. The potentials have no explicit long-range electrostatics. PET-MAD's energies favour large dipoles more than r²SCAN's do, so it probably exaggerates differences between layers. The slab's free faces can set its gap. The melt's height is fixed by an assumed volume for each oxide, which the added thickness mostly repeats.", "note": "This is one small glass. Its step scatters from glass to glass by 0.6 to 1.2 V, depending on the layer, so only the mean of many is a prediction. A state's shares are as the DFT code divides it among the atoms, and another division would give other shares.", "zero_of_the_shifts": "The blank only adds HfO₂ to HfO₂, which should shift nothing, yet its vacuum step lies 0.26 ± 0.05 V from that of the stack with no layer, for an unknown cause. So the zero of these shifts is unsure by about that much, and those from the blank were mostly more negative than the measured ones.", "threshold_shift_of_all_cells_V": {"mean": 0.185, "standard_error": 0.071, "cells": 127, "mean_from_the_stack_with_no_layer": 0.453}, "r2SCAN": {"vacuum_step_hafnia_less_silica_eV": -1.933, "slab_gap_eV": 3.461, "highest_filled_state_shares": {"O": 0.96, "Si": 0.03, "Hf": 0.0, "Ga": 0.01, "W": 0.0}, "lowest_empty_state_shares": {"O": 0.39, "Si": 0.0, "Hf": 0.05, "Ga": 0.01, "W": 0.54}, "threshold_shift_V": 0.383, "largest_force_left_eV_per_angstrom": 0.092, "dopants": {"Ga": {"effective_coordination_number": 3.85, "oxygen_bond_angstrom": 1.852, "share_of_its_oxygens_on_Si": 0.35, "share_of_its_oxygens_on_Hf": 0.6}, "W": {"effective_coordination_number": 3.95, "oxygen_bond_angstrom": 1.801, "share_of_its_oxygens_on_Si": 0.12, "share_of_its_oxygens_on_Hf": 0.5}}, "Si_O_Si_bridges": 42, "oxygens_on_one_Si": 12, "O_O_bonds": 0}, "structure_from_the_learned_potentials": {"cell_angstrom": [10.5, 10.5, 29.0], "elements": "O O Si O O O O O O O Si O O O Si Si O O Si Si O O Si Si O O Si O Si Si O Si Si Si Si Si O Si Si O Si O Si O O O O O Si O O O O O O Si O O O O O O O Si O O Si O O O O O Hf O O Hf O O O O O Hf Hf Hf O Hf O O O O Hf O O O Hf O O Hf Hf O O O O O O O Hf O O O Hf Hf Hf O O O O O O O O Hf O O O Hf Hf Hf O Hf O Hf O O Hf O O O O Hf Hf Hf O O O O O Ga O W O Ga O Ga Ga Ga O O O O O O O W O O Ga", "tags": "01011101001011010000100101111100011100000000010100001111011111011111100021121221221111222221221111221121121221112112212122112112122221121122122111111111111111111111111", "positions_angstrom": [[8.918, 8.432, 8.296], [0.816, 6.143, 12.604], [9.775, 1.052, 7.062], [7.81, 6.95, 10.485], [10.343, 7.052, 10.146], [6.574, 9.776, 10.209], [4.837, 8.443, 7.894], [2.774, 7.796, 14.389], [6.283, 1.078, 8.51], [0.777, 1.049, 6.475], [7.759, 5.844, 11.706], [5.702, 6.305, 5.466], [5.247, 0.965, 11.102], [4.73, 6.408, 9.819], [7.134, 6.383, 6.338], [10.446, 4.65, 16.36], [3.78, 4.45, 5.211], [2.109, 9.531, 5.35], [1.842, 8.138, 6.192], [5.511, 2.351, 7.864], [6.532, 3.988, 15.369], [2.535, 3.349, 7.165], [4.111, 5.93, 5.862], [8.747, 3.357, 10.332], [6.579, 3.515, 7.642], [10.315, 5.167, 17.968], [0.427, 1.489, 9.853], [3.748, 5.14, 11.919], [0.951, 7.125, 11.332], [8.988, 7.932, 9.874], [4.159, 5.885, 7.486], [8.142, 3.76, 7.364], [2.794, 3.078, 8.734], [10.367, 9.819, 11.751], [3.386, 5.674, 10.424], [7.776, 3.057, 15.777], [8.94, 2.442, 6.763], [2.239, 0.499, 6.048], [9.228, 8.556, 6.706], [8.087, 7.658, 5.936], [5.133, 6.892, 8.329], [8.111, 5.044, 6.339], [3.501, 2.99, 5.9], [4.367, 2.756, 8.933], [4.866, 2.257, 6.39], [0.771, 0.328, 10.875], [2.849, 6.98, 5.543], [8.681, 4.55, 11.396], [3.508, 9.333, 8.224], [3.264, 0.193, 7.33], [6.653, 6.576, 7.88], [2.259, 8.384, 7.761], [9.154, 9.252, 10.822], [2.361, 6.901, 10.587], [9.05, 3.972, 16.137], [5.015, 9.825, 10.83], [0.204, 7.961, 6.248], [2.661, 4.476, 9.594], [7.65, 2.115, 10.497], [5.273, 6.138, 13.922], [4.855, 5.935, 16.658], [10.478, 5.721, 15.134], [8.663, 4.085, 8.875], [6.591, 0.943, 10.109], [3.753, 9.699, 9.783], [10.201, 2.716, 10.586], [5.044, 4.843, 12.822], [1.841, 1.942, 9.264], [6.318, 5.086, 11.867], [9.102, 10.183, 6.453], [2.8, 1.732, 5.118], [9.939, 0.973, 8.682], [10.275, 8.065, 23.456], [8.454, 10.301, 20.169], [8.66, 5.129, 20.227], [6.774, 2.818, 23.458], [5.184, 5.366, 20.26], [1.528, 4.111, 23.83], [3.275, 1.342, 22.068], [3.322, 4.692, 14.799], [10.273, 9.317, 21.872], [3.275, 2.816, 23.456], [4.562, 8.217, 13.866], [10.479, 9.223, 19.802], [9.893, 10.141, 18.106], [10.381, 3.745, 19.685], [8.525, 1.672, 23.882], [3.275, 6.593, 22.07], [6.776, 6.592, 22.07], [8.523, 9.361, 23.83], [8.525, 5.48, 22.357], [1.959, 6.226, 16.603], [10.276, 6.595, 22.066], [1.524, 1.67, 23.88], [0.055, 9.435, 16.315], [3.451, 3.407, 17.541], [5.089, 2.883, 19.656], [1.766, 1.924, 17.347], [3.275, 8.066, 23.457], [5.024, 1.67, 23.882], [1.414, 0.093, 20.278], [5.872, 1.129, 15.404], [10.274, 1.344, 22.07], [5.729, 8.817, 15.304], [4.668, 8.377, 18.961], [5.025, 6.92, 23.882], [5.304, 6.511, 18.623], [6.774, 9.316, 21.874], [10.274, 4.067, 21.876], [6.953, 5.162, 18.276], [6.536, 9.402, 19.686], [8.593, 1.169, 18.422], [6.776, 8.065, 23.457], [4.966, 0.043, 20.264], [7.516, 2.246, 17.164], [5.021, 4.111, 23.831], [8.521, 4.112, 23.832], [1.236, 8.42, 17.452], [6.775, 1.343, 22.07], [10.308, 2.267, 18.126], [8.527, 6.92, 23.882], [5.025, 0.23, 22.357], [9.876, 7.415, 19.093], [1.772, 2.832, 19.38], [3.274, 4.066, 21.872], [3.405, 3.941, 19.71], [6.803, 3.812, 19.805], [1.524, 0.231, 22.355], [7.067, 7.54, 19.165], [5.024, 5.481, 22.358], [5.024, 9.36, 23.83], [8.523, 0.231, 22.357], [6.774, 4.065, 21.874], [8.589, 10.094, 15.713], [3.182, 9.734, 19.592], [1.523, 9.361, 23.828], [2.8, 0.395, 18.025], [1.31, 3.776, 16.337], [3.275, 9.315, 21.873], [10.275, 2.816, 23.458], [1.344, 6.705, 18.582], [1.524, 5.481, 22.358], [1.524, 6.92, 23.882], [8.456, 2.607, 19.852], [0.893, 8.597, 12.049], [8.278, 2.18, 14.518], [0.564, 0.789, 15.776], [8.98, 6.835, 14.654], [4.86, 8.74, 11.997], [3.192, 4.926, 16.483], [1.815, 8.129, 19.906], [1.209, 6.939, 14.191], [4.911, 3.243, 13.336], [6.345, 5.775, 15.483], [6.766, 10.078, 16.083], [9.46, 0.864, 14.569], [3.169, 1.923, 15.464], [9.824, 0.077, 13.032], [7.778, 6.75, 16.012], [1.32, 5.234, 20.192], [3.3, 5.739, 18.635], [10.319, 8.143, 14.757], [4.105, 0.189, 13.61], [4.522, 1.694, 14.384], [8.154, 6.557, 13.095], [6.941, 10.272, 17.941], [8.433, 6.305, 18.793]]}, "structure_after_r2SCAN": {"cell_angstrom": [10.5, 10.5, 29.0], "elements": "O O Si O O O O O O O Si O O O Si Si O O Si Si O O Si Si O O Si O Si Si O Si Si Si Si Si O Si Si O Si O Si O O O O O Si O O O O O O Si O O O O O O O Si O O Si O O O O O Hf O O Hf O O O O O Hf Hf Hf O Hf O O O O Hf O O O Hf O O Hf Hf O O O O O O O Hf O O O Hf Hf Hf O O O O O O O O Hf O O O Hf Hf Hf O Hf O Hf O O Hf O O O O Hf Hf Hf O O O O O Ga O W O Ga O Ga Ga Ga O O O O O O O W O O Ga", "tags": "01011101001011010000100101111100011100000000010100001111011111011111100021121221221111222221221111221121121221112112212122112112122221121122122111111111111111111111111", "positions_angstrom": [[8.918, 8.432, 8.296], [0.715, 6.14, 12.581], [9.775, 1.052, 7.062], [7.709, 6.941, 10.436], [10.246, 7.019, 10.148], [6.542, 9.774, 10.201], [4.837, 8.443, 7.894], [2.544, 7.834, 14.336], [6.283, 1.078, 8.51], [0.777, 1.049, 6.475], [7.621, 5.841, 11.661], [5.702, 6.305, 5.466], [5.23, 0.972, 11.106], [4.677, 6.442, 9.813], [7.134, 6.383, 6.338], [10.118, 4.695, 16.248], [3.78, 4.45, 5.211], [2.109, 9.531, 5.35], [1.842, 8.138, 6.192], [5.511, 2.351, 7.864], [6.235, 4.051, 15.26], [2.535, 3.349, 7.165], [4.111, 5.93, 5.862], [8.719, 3.364, 10.334], [6.579, 3.515, 7.642], [10.002, 5.214, 17.849], [0.41, 1.509, 9.858], [3.612, 5.18, 11.861], [0.864, 7.118, 11.315], [8.913, 7.914, 9.859], [4.159, 5.885, 7.486], [8.142, 3.76, 7.364], [2.794, 3.078, 8.734], [10.277, 9.823, 11.729], [3.304, 5.717, 10.366], [7.468, 3.1, 15.638], [8.94, 2.442, 6.763], [2.239, 0.499, 6.048], [9.228, 8.556, 6.706], [8.087, 7.658, 5.936], [5.133, 6.892, 8.329], [8.111, 5.044, 6.339], [3.501, 2.99, 5.9], [4.367, 2.756, 8.933], [4.866, 2.257, 6.39], [0.704, 0.34, 10.889], [2.849, 6.98, 5.543], [8.575, 4.554, 11.397], [3.508, 9.333, 8.224], [3.264, 0.193, 7.33], [6.653, 6.576, 7.88], [2.259, 8.384, 7.761], [9.079, 9.238, 10.802], [2.266, 6.933, 10.54], [8.725, 4.012, 16.05], [4.988, 9.834, 10.818], [0.204, 7.961, 6.248], [2.626, 4.5, 9.538], [7.654, 2.092, 10.499], [5.058, 6.168, 13.85], [4.517, 6.0, 16.538], [10.155, 5.762, 15.035], [8.663, 4.085, 8.875], [6.571, 0.943, 10.11], [3.726, 9.715, 9.777], [10.189, 2.75, 10.584], [4.89, 4.859, 12.76], [1.84, 1.951, 9.295], [6.192, 5.059, 11.835], [9.102, 10.183, 6.453], [2.8, 1.732, 5.118], [9.939, 0.973, 8.682], [9.874, 8.149, 23.329], [8.07, 10.387, 20.049], [8.263, 5.237, 20.092], [6.374, 2.902, 23.331], [4.79, 5.459, 20.135], [1.127, 4.195, 23.703], [2.874, 1.426, 21.942], [3.005, 4.71, 14.679], [9.872, 9.401, 21.745], [2.874, 2.9, 23.329], [4.324, 8.246, 13.798], [10.094, 9.288, 19.688], [9.545, 10.203, 17.986], [10.009, 3.823, 19.558], [8.124, 1.756, 23.756], [2.874, 6.677, 21.944], [6.375, 6.676, 21.943], [8.122, 9.445, 23.703], [8.124, 5.564, 22.231], [1.626, 6.305, 16.447], [9.875, 6.679, 21.94], [1.123, 1.754, 23.754], [-0.23, 9.538, 16.208], [3.12, 3.492, 17.439], [4.715, 2.972, 19.561], [1.441, 2.008, 17.229], [2.874, 8.15, 23.33], [4.624, 1.754, 23.755], [1.019, 0.162, 20.148], [5.591, 1.166, 15.246], [9.873, 1.428, 21.943], [5.455, 8.842, 15.253], [4.29, 8.465, 18.829], [4.625, 7.004, 23.755], [4.912, 6.603, 18.497], [6.373, 9.4, 21.747], [9.873, 4.151, 21.749], [6.557, 5.255, 18.14], [6.144, 9.493, 19.554], [8.251, 1.243, 18.303], [6.375, 8.149, 23.33], [4.566, 0.12, 20.137], [7.188, 2.271, 17.006], [4.62, 4.195, 23.704], [8.12, 4.196, 23.705], [0.929, 8.5, 17.343], [6.374, 1.427, 21.944], [9.956, 2.338, 18.016], [8.126, 7.004, 23.756], [4.624, 0.314, 22.23], [9.495, 7.487, 18.924], [1.399, 2.923, 19.272], [2.874, 4.15, 21.745], [3.03, 4.028, 19.589], [6.42, 3.907, 19.68], [1.123, 0.315, 22.228], [6.668, 7.62, 19.091], [4.624, 5.565, 22.231], [4.623, 9.444, 23.704], [8.123, 0.315, 22.23], [6.374, 4.149, 21.747], [8.303, 10.174, 15.581], [2.794, 9.794, 19.462], [1.122, 9.445, 23.701], [2.43, 0.46, 17.905], [0.991, 3.837, 16.218], [2.874, 9.399, 21.746], [9.874, 2.9, 23.331], [0.979, 6.774, 18.442], [1.123, 5.565, 22.231], [1.123, 7.004, 23.756], [8.07, 2.705, 19.714], [0.788, 8.593, 12.036], [7.997, 2.253, 14.365], [0.268, 0.901, 15.695], [8.704, 6.917, 14.609], [4.81, 8.747, 11.973], [2.856, 4.996, 16.349], [1.42, 8.19, 19.793], [0.963, 6.991, 14.168], [4.674, 3.265, 13.255], [6.073, 5.831, 15.439], [6.487, 10.141, 15.963], [9.191, 0.953, 14.444], [2.89, 1.946, 15.375], [9.702, 0.09, 12.996], [7.5, 6.816, 15.974], [0.944, 5.318, 20.081], [2.922, 5.818, 18.503], [10.057, 8.2, 14.693], [3.797, 0.199, 13.486], [4.214, 1.709, 14.255], [7.948, 6.606, 13.035], [6.615, 10.331, 17.817], [8.03, 6.41, 18.65]]}, "run_times": ["melt and quench of 2 cells with the learned potential PET-MAD, 64 runs (167 atoms): 2,090 to 6,713 s each on 4 vCPUs (AMD EPYC, Intel Xeon).", "r²SCAN relaxation, 127 runs (167 atoms): 114 to 1,337 s each on 16 vCPUs (AMD EPYC, Intel Xeon).", "HSE06 single point, 4 runs (167 atoms): 432 to 1,443 s each on 16 vCPUs (AMD EPYC, Intel Xeon)."]}